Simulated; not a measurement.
{"formula": "Sc2Ir3In", "space_group": "P-3m1", "property": "optical response and colour of a metal", "method": {"name": "r²SCAN", "program": "dft", "known_error": "In our tests on 21 metals, its reflectance near 633 nm missed the measured one by 4 percentage points in the median, but by 19 to 28 in copper, TiN and AuAl₂, and in an earlier test by 38 in VN."}, "notes": ["The spectrum is that of independent particles, without local fields or spin–orbit coupling. The free electrons' damping isn't calculated, but taken as 0.1 eV. The transitions between bands are smeared by 0.1 eV, and their lifetimes, which would smooth peaks and dips, are left out.", "A reflectance is a flat surface's at normal incidence, and the colour is that of its mirror reflection in daylight. They and ε are means over polarisations. The film is free-standing and has that mean ε, and the sunlight is AM1.5G. The sphere is far smaller than the wavelength, and a value for a range is a mean over photon energy. The dip is the lowest clear local minimum from 390 to 750 nm, and its place is only rough.", "The lowest plasmon is taken as the first energy at which ε₁ rises through zero with an ε₂ under 2, or under 5 if that zero is sharp. The strongest peak of energy loss can lie far higher. Over 8 eV ε₁ often grazes zero, so the plasmon can be many eV wide, and another zero could have counted. Its energy hasn't been tested against measurement."], "values": {"unscreened_plasma_energy_of_free_electrons_eV": 1.81, "polarisation_of_plasmon_and_onset": "none, as they are those of the mean ε", "lowest_plasmon_eV": 13.62, "interband_onset_eV": null, "reflectance_percent": {"450 nm": 38, "550 nm": 51, "633 nm": 57, "650 nm": 58}, "permittivity_at_633_nm": {"ε1": -4.5, "ε2": 18}, "dip_in_reflectance": {"wavelength_nm": 410, "reflectance_percent": 35}, "interband_ε2": {"0.5 eV": 84, "0.75 eV": 70, "1 eV": 59, "1.25 eV": 45, "1.5 eV": 34, "2 eV": 17, "3 eV": 9.4, "5 eV": 14}, "plasmonic_quality_−ε1/ε2_at_633_nm": 0.25, "colour_CIELAB": {"L*": 77, "a*": 2, "b*": 14, "C*": 14}, "sunlight_absorbed_by_an_opaque_piece_percent": 42, "daylight_through_a_10_nm_film_percent": 32, "width_of_hyperbolic_range_eV": 0.0, "absorption_of_a_small_sphere_in_water_um2_per_um3": {"400 to 700 nm": 18, "700 to 1350 nm": 4.0}, "mean_interband_ε2_from_800_to_2500_nm": 57}, "structure": {"cell": {"a": 4.537, "c": 11.13}, "sites": [["Sc", "1a", 0, 0, 0], ["Sc", "1b", 0, 0, 0.5], ["Sc", "2d", "1/3", "2/3", 0.1702], ["Ir", "2c", 0, 0, 0.2464], ["Ir", "2d", "1/3", "2/3", 0.4177], ["Ir", "2d", "1/3", "2/3", 0.9197], ["In", "2d", "1/3", "2/3", 0.6671]], "relaxed_in": "r²SCAN", "starting_structure": "a guess, made by putting other elements into another crystal's structure, and relaxing or resizing it with learned potentials"}, "ground_state": {"method": "r²SCAN", "program": "dft", "energy_above_hull_meV_per_atom": 1, "magnetic_order": "none"}, "notes_on_the_results": {"notes": ["The mean ε₁ first rises through zero at 0.10 eV, but with an ε₂ of 214 that is too damped to count as a plasmon. The lowest zero that is sharp, or has little loss, is the plasmon at 13.62 eV.", "Up to 8 eV, the mean ε₂ of the transitions between bands has a local peak of 17 at 4.3 eV. It is already over 1 at 0.3 eV, the lowest energy that is looked at, so no onset is given. A clear window, in which it stays under 1 just above the plasmon, is looked for only where the plasmon lies under 5 eV.", "Between 0.5 and 5 eV, a small sphere of it in water absorbs with its most prominent peak at 2.48 eV, where its cross-section for each volume is 23 μm² per μm³ and ε is −0.60 + 11i for the polarisation that absorbs most. By 5 eV that cross-section has risen further, to 37. The sphere's plasmon needs ε₁ near −3.5 and a small ε₂.", "From 4.64 eV to 4.75 eV, ε₁ is negative for one polarisation and positive for another, and that is the widest of several such stretches. But to count as hyperbolic it has to be larger in size than ε₂ in both, and no such range is 0.05 eV wide. Within that stretch it comes nearest at 4.68 eV, where ε is −0.45 + 16i across c and 0.34 + 16i along c."]}, "run_times": {"this_property": ["r²SCAN single point with independent-particle optics (12 atoms, 400 k-points, 197 bands, k·p interpolation between the k-points): 3.1 min on 4 vCPUs (Intel Xeon)."]}}